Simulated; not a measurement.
{"formula": "WTeS", "space_group": "F-43m", "property": "relaxed structure and formation energy", "method": {"name": "r²SCAN", "program": "dft", "known_error": "On compounds other than oxides and halides in our tests, it missed measured formation enthalpies by 0.06 eV per atom and volumes by 1.6% on average. Its competing phases and elements may have used any of our builds. Put on one zero, their energies agreed within 0.13 meV per atom in nine of ten, but about one magnetic run in fifty ended in another state."}, "notes": ["A learned potential took the relaxation's first steps, and DFT finished it. No distortion of lower symmetry was looked for, except any that an order of spins or orbitals brings, so the crystal may be unstable against one.", "The values with spin–orbit coupling rest on a further run, with no atom moved and the spins started along c. All the others leave it out.", "The hull is built from a list of measured and predicted phases of these elements, in the same method. Most of those were relaxed by a learned potential and then loosely by DFT, which in a few left the potential's cell as it was.", "In our tests the cohesive energies of 22 transition metals missed by 0.4 eV per atom on average, and a compound carries its elements' errors in proportion.", "The states at the Fermi level are averaged over about 0.1 eV.", "The formation energy is relative to bcc W, trigonal Te and orthorhombic S₈."], "caution": "Some of these results are doubtful; see the notes after them.", "values": {"formation_energy_eV_per_atom": -0.436, "energy_above_hull_meV_per_atom": 78, "cohesive_energy_eV_per_atom": 4.83, "band_gap_eV": 0.0, "states_at_fermi_level_per_eV_per_atom": 0.68, "unenhanced_sommerfeld_coefficient_mJ_per_K2_per_mol_of_atoms": 1.59, "density_g_per_cm3": 8.38, "volume_Å3_per_atom": 22.69, "magnetic_order": "ferromagnetic", "kind_of_order_is_decided_in_this_method": true, "net_moment_μB_per_formula_unit": 0.34, "formation_energy_with_spin_orbit_eV_per_atom": -0.431, "band_gap_with_spin_orbit_eV": 0.0, "dimensions_of_bonding": 3, "is_polar": false, "nearest_neighbours_Å": {"W–S": 2.37, "W–Te": 2.85}, "neighbours": {"W": "3 S at 2.37 Å, 3 W at 2.83 Å and 3 Te at 2.85 Å [WS₃Te₃ octahedron, angles 76 to 104°]", "Te": "3 W at 2.85 Å", "S": "3 W at 2.37 Å"}, "lowest_mixture_of_other_formulas": [{"formula": "WS2", "space_group": "P6_3/mmc", "share_of_atoms": 0.5, "formation_energy_eV_per_atom": -0.907, "structure_is_from": "the Materials Project"}, {"formula": "WTe2", "space_group": "Pmn2_1", "share_of_atoms": 0.5, "formation_energy_eV_per_atom": -0.12, "structure_is_from": "the Materials Project"}], "energy_above_that_mixture_meV_per_atom": 78}, "structure": {"cell": {"a": 10.289}, "sites": [["W", "16e", 0.0973, 0.0973, 0.0973], ["Te", "16e", 0.3708, 0.3708, 0.3708], ["S", "16e", 0.8714, 0.8714, 0.8714]], "relaxed_in": "r²SCAN", "before_relaxation": {"source": "a calculated one from the Alexandria database", "space_group": "F-43m", "cell": {"a": 10.328}, "sites": [["W", "16e", 0.0976, 0.0976, 0.0976], ["Te", "16e", 0.3707, 0.3707, 0.3707], ["S", "16e", 0.8712, 0.8712, 0.8712]]}}, "notes_on_the_results": {"notes": ["Through its 3 Te and 3 S, W shares edges with 6 W.", "Another structure of this formula, one from the Materials Project in space group P3m1, lies 42 meV per atom above the crystal.", "DFT often gives a metal weak moments that the real one lacks, so this one's may not be real.", "Its states at the Fermi level have no value with spin–orbit coupling, since the ground state and the further runs with it and without it don't all have the same net moment, which may or may not be the coupling's doing.", "The moments vanish in a run with spin–orbit coupling, so the magnetic order that is given may exist only without it."]}, "run_times": {"relaxation_and_ground_state": ["The learned potential PET-MAD, first guess at the structure, which DFT may not use (12 atoms): 10 s on 4 vCPUs (Intel Xeon).", "r²SCAN single point, 8 runs (12 atoms): from 9 s (5×5×5 k-mesh, light settings) to 46 s (5×5×5 k-mesh, spin-polarised, light settings) on 4 vCPUs (AMD EPYC), summing to 2.9 min.", "r²SCAN single point, 3 runs (24 atoms, 64 k-points, spin-polarised, light settings): 13 to 18 s each on 16 vCPUs (AMD EPYC), summing to 46 s.", "r²SCAN relaxation (12 atoms, 5×5×5 k-mesh, spin-polarised, 5 steps): 12 s on 16 vCPUs (AMD EPYC).", "r²SCAN single point with band energies, 2 runs (12 atoms, 7×7×7 k-mesh, spin-polarised): 14 s (bands at 17 k-points) and 19 s (bands at 47 k-points) on 16 vCPUs (AMD EPYC).", "r²SCAN single point with band energies (12 atoms, 7×7×7 k-mesh, bands at 6 k-points, spin-polarised): 31 s on 4 vCPUs (AMD EPYC).", "r²SCAN single point with density of states (12 atoms, 4×4×4 k-mesh, 8×8×8 k-mesh for the density of states, spin-polarised): 14 s on 16 vCPUs (AMD EPYC).", "r²SCAN+SOC single point with density of states, 2 runs (12 atoms, 4×4×4 k-mesh, 8×8×8 k-mesh for the density of states): 43 to 44 s each on 16 vCPUs (AMD EPYC).", "r²SCAN+SOC single point with density of states (12 atoms, 4×4×4 k-mesh, 8×8×8 k-mesh for the density of states): 4.5 min on 16 vCPUs (AMD EPYC).", "Together these used 2.3 vCPU-hours."]}}